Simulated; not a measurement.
{"formula": "SnSbTe3", "space_group": "P2_1/m", "property": "plasma frequency and Fermi velocity", "method": {"name": "r²SCAN+rVV10", "program": "The DFT code and BoltzTraP2 26.3.1", "known_error": "In our tests on 28 metals, its plasma frequencies missed the measured ones by 13% in the median and were mostly too high, most of all in the magnets Fe and FeSn, at 1.7 and 2.6 times the measured."}, "notes": ["BoltzTraP2 interpolated the bands from 3643 irreducible k-points. The sums over the Fermi surface are at 300 K, without spin–orbit coupling. The plasma frequency is Drude's, unscreened. All electrons are taken to have one mean free path λ, which isn't calculated. Correlations that make electrons heavier are left out."], "structure": {"cell": {"a": 7.295, "b": 4.27, "c": 10.387, "beta": 90.48}, "sites": [["Sn", "2e", 0.0859, 0.25, 0.1882], ["Sb", "2e", 0.41, 0.25, 0.807], ["Te", "2e", 0.0747, 0.25, 0.6462], ["Te", "2e", 0.4241, 0.25, 0.3543], ["Te", "2e", 0.749, 0.25, 0.9994]], "relaxed_in": "r²SCAN+rVV10", "starting_structure": "a calculated one from the Alexandria database"}, "values": {"plasma_frequency_eV": 2.95, "rms_fermi_velocity_1e5_m_per_s": 4.9, "resistivity_times_mean_free_path_1e-16_ohm_m2": 29.5, "lowest_plasma_frequency_eV": 2.82, "highest_plasma_frequency_eV": 3.15, "resistivity_times_mean_free_path_along_best_axis_1e-16_ohm_m2": 26.9, "resistivity_times_mean_free_path_along_worst_axis_1e-16_ohm_m2": 32.2}, "ground_state": {"method": "r²SCAN+rVV10", "program": "dft", "energy_above_hull_meV_per_atom": 8, "magnetic_order": "none"}, "notes_on_the_results": {"notes": ["The plasma frequency is 3.15 eV at 5° from the normal to the bc plane, 2.88 along b and 2.82 at 5° from c, with a root mean square of 2.95. On their own k-mesh, these sums have 0.45 states per eV and atom at the Fermi level.", "The resistivity times λ is 26.9 × 10⁻¹⁶ Ω m² at 13° from the normal to the bc plane, 29.8 at 13° from c and 32.2 along b, with a harmonic mean of 29.5."]}, "run_times": {"this_property": ["r²SCAN+rVV10 single point with band energies, 10 runs (10 atoms, 144 k-points): from 11 s (bands at 72 k-points) to 78 s (bands at 1,822 k-points) on 16 vCPUs (AMD EPYC), summing to 5.6 min.", "BoltzTraP2, band interpolation and Boltzmann transport, 4 runs (10 atoms, 3 bands): from 2 s (468 irreducible k-points) to 8 s (1,298 irreducible k-points) on 4 vCPUs (AMD EPYC), summing to 16 s.", "BoltzTraP2, band interpolation and Boltzmann transport (10 atoms, 3 bands, 3,643 irreducible k-points): 38 s on 32 vCPUs (AMD EPYC).", "Together these used 1.9 vCPU-hours."]}}